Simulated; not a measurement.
{"formula": "HfO2", "space_group": "Pnma", "property": "infrared spectrum", "method": {"name": "r²SCAN, from the harmonic vibrations at Γ and the Born charges", "program": "dft", "known_error": "In our tests of r²SCAN on 200 measured infrared and Raman lines of 41 crystals, half of the frequencies were within 1.6% and nine in ten within 7%, soft ones worst, but no intensity was compared with a measurement."}, "notes": ["By symmetry, the optical modes are 6Ag + 3B1g + 6B2g + 3B3g, seen in Raman spectra alone; 5B1u + 2B2u + 5B3u, seen in infrared spectra alone; and 3Au, seen in neither.", "Only a few kinds of bond are examined in naming a mode's motion, so it may also stretch others.", "The lines are at their harmonic, transverse frequencies. Stability away from Γ wasn't calculated. Intensities are areas, averaged over directions and for a mole of the formula as it's written. A relative one has the largest as 100, and is null where symmetry forbids the line. Brackets give the direction of the field that is absorbed. Only the main shares of the kinetic energy are given.", "The values leave out spin–orbit coupling.", "The remaining notes are on the crystal's structure and ground state.", "The gap in r²SCAN is typically 20 to 30% too narrow, by our tests."], "structure": {"cell": {"a": 5.541, "b": 3.317, "c": 6.468}, "sites": [["Hf", "4c", 0.2479, 0.25, 0.109], ["O", "4c", 0.3602, 0.25, 0.4244], ["O", "4c", 0.4775, 0.25, 0.8404]], "relaxed_in": "r²SCAN", "starting_structure": "a calculated one from the Materials Project"}, "values": {"infrared_active_lines": 12, "strongest_line_cm-1": 264, "its_intensity_km_per_mol": 812, "total_intensity_km_per_mol": 2753, "highest_polar_longitudinal_frequency_cm-1": 706, "lines": [{"frequency_cm-1": 83, "symmetry": "Au", "relative_intensity": null, "raman_active": false, "kinetic_energy": "Hf 94%"}, {"frequency_cm-1": 108, "symmetry": "B3g", "relative_intensity": null, "raman_active": true, "kinetic_energy": "Hf 99%"}, {"frequency_cm-1": 118, "symmetry": "Ag", "relative_intensity": null, "raman_active": true, "kinetic_energy": "Hf 96%"}, {"frequency_cm-1": 121, "symmetry": "B1g", "relative_intensity": null, "raman_active": true, "kinetic_energy": "Hf 99%"}, {"frequency_cm-1": 125, "symmetry": "B1u (∥ c)", "relative_intensity": 9, "raman_active": false, "kinetic_energy": "Hf 76%, O 24%"}, {"frequency_cm-1": 164, "symmetry": "B3u (∥ a)", "relative_intensity": 18, "raman_active": false, "kinetic_energy": "Hf 66%, O 34%"}, {"frequency_cm-1": 176, "symmetry": "Ag", "relative_intensity": null, "raman_active": true, "kinetic_energy": "Hf 99%"}, {"frequency_cm-1": 211, "symmetry": "B2g", "relative_intensity": null, "raman_active": true, "kinetic_energy": "Hf 93%"}, {"frequency_cm-1": 255, "symmetry": "B2g", "relative_intensity": null, "raman_active": true, "kinetic_energy": "Hf 97%"}, {"frequency_cm-1": 262, "symmetry": "B1u (∥ c)", "relative_intensity": 41, "raman_active": false, "kinetic_energy": "O 70%, Hf 30%"}, {"frequency_cm-1": 264, "symmetry": "B2u (∥ b)", "relative_intensity": 100, "raman_active": false, "kinetic_energy": "O 87%", "motion": "stretches Hf–O"}, {"frequency_cm-1": 307, "symmetry": "B3u (∥ a)", "relative_intensity": 68, "raman_active": false, "kinetic_energy": "O 61%, Hf 39%"}, {"frequency_cm-1": 317, "symmetry": "Au", "relative_intensity": null, "raman_active": false, "kinetic_energy": "O 97%", "motion": "stretches Hf–O"}, {"frequency_cm-1": 361, "symmetry": "Ag", "relative_intensity": null, "raman_active": true, "kinetic_energy": "O 97%"}, {"frequency_cm-1": 375, "symmetry": "B2g", "relative_intensity": null, "raman_active": true, "kinetic_energy": "O 93%"}, {"frequency_cm-1": 381, "symmetry": "B3u (∥ a)", "relative_intensity": 26, "raman_active": false, "kinetic_energy": "O 93%", "motion": "stretches Hf–O"}, {"frequency_cm-1": 392, "symmetry": "B1g", "relative_intensity": null, "raman_active": true, "kinetic_energy": "O 99%"}, {"frequency_cm-1": 409, "symmetry": "B1u (∥ c)", "relative_intensity": 53, "raman_active": false, "kinetic_energy": "O 92%", "motion": "stretches Hf–O"}, {"frequency_cm-1": 428, "symmetry": "B3g", "relative_intensity": null, "raman_active": true, "kinetic_energy": "O 100%"}, {"frequency_cm-1": 456, "symmetry": "Ag", "relative_intensity": null, "raman_active": true, "kinetic_energy": "O 100%", "motion": "stretches Hf–O"}, {"frequency_cm-1": 481, "symmetry": "Au", "relative_intensity": null, "raman_active": false, "kinetic_energy": "O 98%", "motion": "stretches Hf–O"}, {"frequency_cm-1": 522, "symmetry": "B3u (∥ a)", "relative_intensity": 3, "raman_active": false, "kinetic_energy": "O 98%"}, {"frequency_cm-1": 548, "symmetry": "B2u (∥ b)", "relative_intensity": 10, "raman_active": false, "kinetic_energy": "O 98%", "motion": "stretches Hf–O"}, {"frequency_cm-1": 561, "symmetry": "B2g", "relative_intensity": null, "raman_active": true, "kinetic_energy": "O 100%"}, {"frequency_cm-1": 570, "symmetry": "Ag", "relative_intensity": null, "raman_active": true, "kinetic_energy": "O 99%", "motion": "stretches Hf–O"}, {"frequency_cm-1": 578, "symmetry": "B2g", "relative_intensity": null, "raman_active": true, "kinetic_energy": "O 98%", "motion": "stretches Hf–O"}, {"frequency_cm-1": 610, "symmetry": "B1u (∥ c)", "relative_intensity": 10, "raman_active": false, "kinetic_energy": "O 99%", "motion": "stretches Hf–O"}, {"frequency_cm-1": 611, "symmetry": "B3g", "relative_intensity": null, "raman_active": true, "kinetic_energy": "O 99%", "motion": "stretches Hf–O"}, {"frequency_cm-1": 612, "symmetry": "B1g", "relative_intensity": null, "raman_active": true, "kinetic_energy": "O 100%", "motion": "stretches Hf–O"}, {"frequency_cm-1": 636, "symmetry": "Ag", "relative_intensity": null, "raman_active": true, "kinetic_energy": "O 100%", "motion": "stretches Hf–O"}, {"frequency_cm-1": 654, "symmetry": "B1u (∥ c)", "relative_intensity": 2, "raman_active": false, "kinetic_energy": "O 100%", "motion": "stretches Hf–O"}, {"frequency_cm-1": 665, "symmetry": "B2g", "relative_intensity": null, "raman_active": true, "kinetic_energy": "O 99%", "motion": "stretches Hf–O"}, {"frequency_cm-1": 706, "symmetry": "B3u (∥ a)", "relative_intensity": 0, "raman_active": false, "kinetic_energy": "O 98%", "motion": "stretches Hf–O"}]}, "ground_state": {"method": "r²SCAN", "program": "dft", "energy_above_hull_meV_per_atom": 116, "magnetic_order": "none"}, "notes_on_the_results": {"notes": ["The Born charges, as means over directions and each element's atoms, are 5.04 for Hf and −2.52 for O.", "The remaining notes are on the crystal's structure and ground state.", "The crystal lies 116 meV per atom above another structure of this formula, a measured one (COD 1528988) in space group P2_1/c."]}, "run_times": {"this_property": ["r²SCAN DFPT Γ-point phonons, permittivity and Born charges with their ground state (12 atoms, 72 k-points, further k-points of its own for the field's response): 21 s on 16 vCPUs (AMD EPYC)."]}}